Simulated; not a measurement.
{"formula": "In6Bi", "space_group": "R-3", "property": "surface energy and work function", "of": {"face": "(1 1 -2 0)", "termination": "In, with In at 0.99 Å and In at 2.23 Å beneath it as cut"}, "method": {"name": "r²SCAN on a slab", "program": "dft", "known_error": "In our r²SCAN tests, work functions were 0.2 eV too low on average and up to 0.7 (37 faces of 16 crystals), and five elements' mean surface energies within 21% of measurement; compounds' are untested."}, "notes": ["The surface stress is rough: in our test on one face of a metal, it went from 0.8 to 1.9 N/m with the mesh and the thickness.", "The cut breaks 30.0 In–In (3.20 to 3.45 Å) bonds per nm², for the two new faces together.", "The slab is bare and stoichiometric. A learned potential (PET-OMat) chose its cut and starting positions, from which r²SCAN relaxed it, with its middle held. A reconstruction may have been missed, and no other thickness was tried.", "The values leave out spin–orbit coupling."], "caution": "Some of these results are doubtful; see the notes after them.", "structure": {"cell": {"a": 14.603, "c": 3.164}, "sites": [["In", "18f", 0.0564, 0.2489, 1.0423], ["Bi", "3a", 0, 0, 0]], "relaxed_in": "r²SCAN", "starting_structure": "a calculated one from the Alexandria database", "slab": {"atoms": 14, "thickness_A": 14.6, "surface_cell": {"a": 3.16, "b": 8.5, "gamma": 82.9}}}, "values": {"surface_energy_J_per_m2": 0.36, "work_function_eV": 3.9, "tensile_surface_stress_averaged_over_directions_N_per_m": 0.0, "outer_atoms_move_out_from_slab_middle_A": {"In": -0.36}}, "ground_state": {"method": "r²SCAN", "program": "dft", "energy_above_hull_meV_per_atom": 52, "magnetic_order": "none"}, "notes_on_the_results": {"notes": ["Relaxing forms new In–In bonds of 3.20 Å in place of severed ones.", "It moves In atoms by up to 1.6 Å, so the values are of a face that has rearranged, and may no longer end as it was cut.", "The atoms of so soft a crystal can stay where the learned potential left them, with forces under the limit, so the outer atoms' moves are unsure.", "Another cut of this face gives 0.31 J/m².", "The remaining notes are on the crystal's structure and ground state.", "The crystal's relaxation moved far from the starting structure."]}, "run_times": {"this_property": ["The learned potential PET-OMat, first guess at the structure, which DFT may not use (7 atoms): 12 s on 4 vCPUs (AMD EPYC).", "The learned potential PET-OMat, screening and relaxations of candidate slabs, 3 runs (at most 112 atoms): from 52 s (1 face) to 4.3 min (14 faces) on 16 vCPUs, summing to 6.5 min.", "r²SCAN relaxation in a fixed cell, 6 runs (cell with vacuum): from 41 s (28 atoms, 25 k-points, 8 steps) to 4.1 min (28 atoms, 36 k-points, 10 steps) on 16 vCPUs, summing to 12 min.", "r²SCAN single point, 10 runs: from 23 s (7 atoms, 1,078 k-points) to 2.3 min (28 atoms, 72 k-points, cell with vacuum) on 16 vCPUs, summing to 10 min.", "Together these used 7.7 vCPU-hours.", "These runs were for 6 cuts of its faces together."]}}